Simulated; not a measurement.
{"formula": "Nd10OSe14", "space_group": "I4_1/acd", "property": "relaxed structure and ground state", "method": {"name": "r²SCAN", "program": "VASP 6.6.1", "in_general": "The crystal is relaxed with density functional theory in VASP, a plane-wave PAW code, using r²SCAN, a meta-GGA functional, with spin. DFT starts from a learned potential's guess (PET-MAD or PET-OMat) where that lies near the starting structure, and from the starting structure too where the guess goes far. A few collinear magnetic orders are tried wherever a moment survives, and the relaxation keeps the starting symmetry unless such an order lowers it. All this is at 0 K, for perfectly ordered crystals, without zero-point energy, spin–orbit coupling, a Hubbard U or long-range dispersion forces. VASP gives the energies, forces and stresses, and our own optimiser moves the atoms and the cell, with the stress corrected for the finite cutoff.", "caveats": ["Holding 4f in the core leaves false steps in formation energy. Beyond La's own error against measurement, our sesquioxides in plain r²SCAN are bound too weakly by 0.4 eV for each Pr, 0.2 for Nd and 0.1 for Sm, Gd or Lu, and too strongly by 0.1 for Tb to Er and 0.25 for Tm.", "The steps are smaller in halides and alloys. The energy above competing phases mostly cancels these steps. A frozen 4f shell overstates the lanthanides' contraction. In our r²SCAN tests against measured cells, insulators' volumes were typically 2% too large with Pr or Nd and 1 to 2% too small with Dy to Tm, against 0.5% too large with Y, La or Lu.", "Our PAW files hold the 4f electrons of Nd in the core, as those of a trivalent ion, so its 4f moments and levels are left out unless a method treats that shell by name."]}, "notes": ["Nd is calculated as trivalent, with its 4f electrons held in the core, so their moment and levels are left out.", "Holding 4f in the core leaves false steps in formation energy. Beyond La's own error against measurement, our sesquioxides in plain r²SCAN are bound too weakly by 0.4 eV for each Pr, 0.2 for Nd and 0.1 for Sm, Gd or Lu, and too strongly by 0.1 for Tb to Er and 0.25 for Tm. The steps are smaller in halides and alloys. The energy above competing phases mostly cancels these steps. A frozen 4f shell overstates the lanthanides' contraction. In our r²SCAN tests against measured cells, insulators' volumes were typically 2% too large with Pr or Nd and 1 to 2% too small with Dy to Tm, against 0.5% too large with Y, La or Lu."], "structure": {"origin_choice": 2, "cell": {"a": 15.728, "c": 20.807}, "sites": [["Nd", "16f", 0.1342, 0.3842, 0.125], ["Nd", "32g", 0.0054, 0.1211, 0.8097], ["Nd", "32g", 0.129, 0.0275, 0.0473], ["O", "8a", 0, 0.25, 0.375], ["Se", "16e", 0.3525, 0, 0.25], ["Se", "32g", 0.0232, 0.1182, 0.5029], ["Se", "32g", 0.0382, 0.0702, 0.1719], ["Se", "32g", 0.1556, 0.0721, 0.9067]], "relaxed_in": "r²SCAN", "starting_structure": "a measured one from the Crystallography Open Database", "before_relaxation": {"space_group": "I4_1/acd", "origin_choice": 2, "cell": {"a": 15.598, "c": 20.629}, "sites": [["Nd", "16f", 0.1338, 0.3838, 0.125], ["Nd", "32g", 0.0046, 0.1208, 0.8093], ["Nd", "32g", 0.1296, 0.0269, 0.0474], ["O", "8a", 0, 0.25, 0.375], ["Se", "16e", 0.354, 0, 0.25], ["Se", "32g", 0.0225, 0.1188, 0.5024], ["Se", "32g", 0.0388, 0.0706, 0.1716], ["Se", "32g", 0.157, 0.0711, 0.9073]]}}, "values": {"volume_Å3_per_atom": 25.73, "density_g_per_cm3": 6.62, "formation_energy_eV_per_atom": -2.302, "band_gap_eV": 1.75, "least_direct_gap_eV": 1.78, "magnetic_order_without_4f_moments": "none"}, "measured": ["The calculation began from the structure of COD 1508489 (Weber et al., Crystals, 2012, doi:10.3390/cryst2031136)."], "notes_on_the_results": {"notes": ["Relaxed Nd₁₀OSe₁₄: space group I4_1/acd, 100 atoms in the primitive cell, 25.73 Å³ per atom, 6.62 g/cm³", "Neighbours: Nd1 has 8 Se at 2.97 to 3.18 Å. Nd2 has 1 O at 2.44 Å and 7 Se at 2.90 to 3.48 Å [1 more Se at 4.05 Å]. Nd3 has 8 Se (7 at 2.94 to 3.07 and 1 at 3.59 Å) and 1 Nd at 3.84 Å. O has 4 Nd at 2.44 Å. Se1 has 6 Nd (2 at 2.96, 2 at 3.18 and 2 at 3.19 Å). Se2 has 5 Nd (4 at 2.90 to 3.08 and 1 at 3.48 Å). Se3 has 5 Nd at 2.97 to 3.11 Å. Se4 has 6 Nd (5 at 2.99 to 3.20 and 1 at 3.59 Å).", "Formation energy: −2.302 eV per atom, from double hcp Nd (space group P6_3/mmc), O₂ molecules and trigonal Se (space group P3_121).", "Magnetism: no moments survive from a start with parallel spins. Nd's 4f moment is left out, since its 4f electrons are held in the core.", "Band gap (r²SCAN): 1.75 eV, indirect, from Γ to a point near k = (0, 0, 0.33). At their nearest, the two edges' k-points lie 0.10 Å⁻¹ apart. The least direct gap is 1.78 eV, at Γ. Here k is in the reciprocal axes of the conventional cell."]}, "run_times": {"this_calculation": ["The learned potential PET-OMat, first guess at the structure, which DFT may not use (100 atoms): 11 s on 4 vCPUs (AMD EPYC).", "VASP, r²SCAN single point, 2 runs (100 atoms): 72 min (2×2×2 k-mesh) and 83 min (4 k-points, spin-polarised, light settings) on 16 vCPUs.", "The learned potential PET-OMat, finite-difference Hessian to precondition DFT's relaxation (100 atoms): 17 s on 4 vCPUs (AMD EPYC).", "VASP, r²SCAN relaxation (100 atoms, 4 k-points, 3 steps): 3.1 h on 16 vCPUs (AMD EPYC).", "VASP, r²SCAN single point with band energies (100 atoms, 4 k-points, bands at 39 k-points): 5.8 h on 16 vCPUs (AMD EPYC).", "Together these used 184 vCPU-hours."]}}